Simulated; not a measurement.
{"formula": "C12H8O4", "space_group": "P-1", "property": "effective masses", "method": {"name": "r²SCAN+rVV10 without spin–orbit coupling or phonons, as the bare bands' conductivity masses, averaged over each edge's carriers at 300 K", "program": "The DFT code and BoltzTraP2 26.3.1", "known_error": "We have no test on crystals of molecules, whose masses depend strongly on the functional, and whose real carriers often hop as small polarons."}, "notes": ["A carrier's mass is the harmonic mean over directions.", "The distance to the next band is the least at one k-point, among the states within 0.1 eV of the edge.", "Values are capped at 50 mₑ. A heavier mass is only rough, and the interpolation's noise can make it far too light.", "Coordinates of k are in the reciprocal axes of the conventional cell.", "The remaining notes are on the crystal's structure and ground state.", "In a crystal of molecules, the gap in r²SCAN+rVV10 was typically 35 to 45% narrower than by G₀W₀ in our tests."], "values": {"electron_mass_mₑ": 2.6, "electron_masses_by_direction_mₑ": {"at 2° from b": 1.0, "at 17° from the normal to the ab plane": 5.4, "normal to the bc plane": "over 50"}, "electron_density_of_states_mass_mₑ": 5.4, "effective_density_of_conduction_states_at_300_K_per_cm3": 3.2e+20, "conduction_bottom_at": "zone-boundary point k = (0, 0.5, 0)", "distance_to_the_next_conduction_band_eV": 0.15, "hole_mass_mₑ": 2.9, "hole_masses_by_direction_mₑ": {"at 11° from [101]": 2.0, "at 6° from [110]": 3.3, "at 14° from [1−1−1]": 4.1}, "hole_density_of_states_mass_mₑ": 2.7, "effective_density_of_valence_states_at_300_K_per_cm3": 1.1e+20, "valence_top_at": "zone-boundary point k = (0.5, 0.5, −0.5)", "distance_to_the_next_valence_band_eV": 0.46}, "structure": {"cell": {"a": 7.053, "b": 8.841, "c": 9.151, "alpha": 112.9, "beta": 106.39, "gamma": 88.09}, "sites": [["C", "2i", 0.0974, 0.1946, 0.185], ["C", "2i", 0.1133, 0.1931, 0.5013], ["C", "2i", 0.1734, 0.345, 0.3408], ["C", "2i", 0.1868, 0.3436, 0.4942], ["C", "2i", 0.2145, 0.4969, 0.1723], ["C", "2i", 0.2286, 0.49, 0.3271], ["C", "2i", 0.2598, 0.4872, 0.6399], ["C", "2i", 0.2665, 0.6411, 0.1647], ["C", "2i", 0.3007, 0.6349, 0.4756], ["C", "2i", 0.3161, 0.6289, 0.6305], ["C", "2i", 0.3347, 0.7847, 0.3109], ["C", "2i", 0.3523, 0.7814, 0.4628], ["H", "2i", 0.0775, 0.0916, 0.6403], ["H", "2i", 0.1665, 0.9869, 0.0504], ["H", "2i", 0.1604, 0.3877, 0.0588], ["H", "2i", 0.2678, 0.4833, 0.7582], ["H", "2i", 0.2523, 0.6464, 0.0459], ["H", "2i", 0.37, 0.7398, 0.742], ["H", "2i", 0.3704, 0.8981, 0.3016], ["H", "2i", 0.4041, 0.891, 0.5761], ["O", "2i", 0.0262, 0.0746, 0.3738], ["O", "2i", 0.0728, 0.8208, 0.9061], ["O", "2i", 0.1439, 0.196, 0.6508], ["O", "2i", 0.2314, 0.0914, 0.1506]], "relaxed_in": "r²SCAN+rVV10", "starting_structure": "a measured one from the Crystallography Open Database"}, "ground_state": {"method": "r²SCAN+rVV10", "program": "dft", "energy_above_hull_meV_per_atom": 192, "magnetic_order": "none"}, "notes_on_the_results": {"notes": ["Electrons, whose edge lies at the zone-boundary point k = (0, 0.5, 0): 1.04 mₑ at 2° from b, 5.37 at 17° from the normal to the ab plane and 66 normal to the bc plane, with a harmonic mean of 2.59. Their density-of-states mass, with all bands and valleys, is 5.43 mₑ. At the edge's own wavevector, the next band lies 0.32 eV higher. Among the states within 0.1 eV of the edge, that vertical distance falls to about 0.15 eV.", "The remaining notes are on the crystal's structure and ground state.", "Its volume ends 6% smaller than in the measured structure from which it began. The calculation leaves out thermal and zero-point expansion."]}, "run_times": {"this_property": ["r²SCAN+rVV10 single point with band energies, 6 runs (48 atoms, 24 k-points): from 14 s (bands at 1 k-point) to 69 s (bands at 320 k-points) on 16 vCPUs, summing to 3.3 min.", "BoltzTraP2, band interpolation and Boltzmann transport (48 atoms, 4 bands, 586 irreducible k-points): 4 s on 4 vCPUs (AMD EPYC).", "Together these used 53 vCPU-minutes."]}}